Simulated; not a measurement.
{"formula": "ZrVAg", "space_group": "P4/nmm", "property": "Bader charges", "method": {"name": "r²SCAN, with Bader's analysis of the density", "program": "our DFT code", "known_error": "In our tests on over 100 crystals, our DFT code's and VASP's mean charges of an element differed by 0.01 e in the median, and by about 0.3 e at most, in perchlorates, where our DFT code's match a calculation with all the electrons."}, "notes": ["A Bader charge is not an oxidation state: in a salt it's usually smaller, and in an alloy it also counts how the atoms share the space.", "Our own script averages the atoms' charges, and gives any maximum of the density on a bond between two like atoms of a non-metal or metalloid to those atoms.", "Electrons between the atoms, as in an electride, count as an atom's unless the density has a maximum there."], "caution": "The crystal's structure or ground state is in some doubt; see the notes after the results.", "values": {"mean_charges_e": {"Zr": 0.78, "V": -0.28, "Ag": -0.5}, "mean_basin_volumes_Å3": {"Zr": 17.7, "V": 16.0, "Ag": 20.6}}, "structure": {"origin_choice": 2, "cell": {"a": 3.093, "c": 11.346}, "sites": [["Zr", "2c", 0.25, 0.25, 0.2274], ["V", "2c", 0.25, 0.25, 0.9391], ["Ag", "2c", 0.25, 0.25, 0.582]], "relaxed_in": "r²SCAN", "starting_structure": "a calculated one from the Alexandria database"}, "ground_state": {"method": "r²SCAN", "program": "our DFT code", "energy_above_hull_meV_per_atom": 84, "magnetic_order": "antiferromagnetic"}, "notes_on_the_results": {"notes": ["The remaining notes are on the crystal's structure and ground state.", "Only some starts reach its moments, and DFT often gives such a metal moments that the real one lacks, so this one's may not be real.", "In its magnetic order, a distortion strains the crystal by up to 0.6%, which is averaged out in the structure that is given."]}, "run_times": {"this_property": ["Our DFT code, r²SCAN single point with Bader charges (12 atoms, 384 k-points, spin-polarised): 32 s on 16 vCPUs (AMD EPYC)."]}}